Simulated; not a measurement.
{"formula": "Y2Sc2Sn2O", "space_group": "I4/mmm", "property": "relaxed structure and formation energy", "method": {"name": "r²SCAN", "program": "dft", "known_error": "On alloys and other crystals with few anions or none in our tests, it missed measured formation enthalpies by 0.05 eV per atom and volumes by 1.5% on average. Its competing phases and elements may have used any of our builds. Put on one zero, their energies agreed within 0.13 meV per atom in nine of ten, but about one magnetic run in fifty ended in another state."}, "notes": ["A learned potential took the relaxation's first steps, and DFT finished it. No distortion of lower symmetry was looked for, except any that an order of spins or orbitals brings, so the crystal may be unstable against one.", "The values with spin–orbit coupling rest on a further run, with no atom moved and the spins started along c. All the others leave it out.", "The hull is built from a list of measured and predicted phases of these elements, in the same method. Most of those were relaxed by a learned potential and then loosely by DFT, which in a few left the potential's cell as it was.", "In our tests the cohesive energies of 22 transition metals missed by 0.4 eV per atom on average, and a compound carries its elements' errors in proportion.", "The states at the Fermi level are averaged over about 0.1 eV.", "Our list of phases has no other structure of this formula, so none was compared."], "caution": "Some of these results are doubtful; see the notes after them.", "structure": {"cell": {"a": 4.368, "c": 16.248}, "sites": [["Y", "4e", 0, 0, 0.171], ["Sc", "4c", 0, 0.5, 0], ["Sn", "4e", 0, 0, 0.367], ["O", "2a", 0, 0, 0]], "relaxed_in": "r²SCAN", "before_relaxation": {"source": "a calculated one from the Alexandria database", "space_group": "I4/mmm", "cell": {"a": 4.379, "c": 16.298}, "sites": [["Y", "4e", 0, 0, 0.1702], ["Sc", "4c", 0, 0.5, 0], ["Sn", "4e", 0, 0, 0.3656], ["O", "2a", 0, 0, 0]]}}, "values": {"formation_energy_eV_per_atom": -1.549, "energy_above_hull_meV_per_atom": 8, "cohesive_energy_eV_per_atom": 5.21, "band_gap_eV": 0.0, "states_at_fermi_level_per_eV_per_atom": 0.51, "unenhanced_sommerfeld_coefficient_mJ_per_K2_per_mol_of_atoms": 1.19, "density_g_per_cm3": 5.58, "volume_Å3_per_atom": 22.14, "magnetic_order": "ferromagnetic", "kind_of_order_is_decided_in_this_method": true, "net_moment_μB_per_formula_unit": 1.59, "formation_energy_with_spin_orbit_eV_per_atom": -1.551, "band_gap_with_spin_orbit_eV": 0.0, "states_at_fermi_level_with_spin_orbit_per_eV_per_atom": 0.5, "dimensions_of_bonding": 3, "is_polar": false, "nearest_neighbours_Å": {"Sc–O": 2.18, "Y–O": 2.78, "Sc–Sn": 3.07}, "neighbours": {"Y": "1 O at 2.78 Å, 5 Sn (4 at 3.15 and 1 at 3.18 Å) and 4 Sc at 3.53 Å", "Sc": "2 O at 2.18 Å (180° apart), 4 Sn at 3.07 Å, 4 Sc at 3.09 Å and 4 Y at 3.53 Å", "Sn": "4 Sc at 3.07 Å and 5 Y (4 at 3.15 and 1 at 3.18 Å)", "O": "4 Sc at 2.18 Å and 2 Y at 2.78 Å [OSc₄Y₂ octahedron]"}, "lowest_mixture_of_other_formulas": [{"formula": "Y3Sc2Sn3", "space_group": "P6_3/mcm", "share_of_atoms": 0.762, "formation_energy_eV_per_atom": -0.837, "structure_is_by_analogy": true}, {"formula": "Sc2O3", "space_group": "Ia-3", "share_of_atoms": 0.238, "formation_energy_eV_per_atom": -3.857, "structure_is_from": "the Materials Project"}], "energy_above_that_mixture_meV_per_atom": 8}, "notes_on_the_results": {"notes": ["The formation energy is relative to hcp Y (ferromagnetic in r²SCAN, unlike the real metal; the moments lower that metal by about 40 meV per Y atom), hcp Sc (ferromagnetic in r²SCAN, unlike the real metal; the moments lower that metal by about 40 meV per Sc atom), grey Sn and O₂ molecules.", "The relaxed crystal is itself among the listed phases, one from Alexandria.", "DFT often gives a metal weak moments that the real one lacks, so this one's may not be real."]}, "run_times": {"relaxation_and_ground_state": ["The learned potential PET-MAD, first guess at the structure, which DFT may not use (7 atoms): 15 s on 4 vCPUs (AMD EPYC).", "r²SCAN single point, 7 runs (7 atoms): from 6 s (75 k-points, spin-polarised) to 25 s (400 k-points, spin-polarised, light settings) on 4 vCPUs (Intel Xeon), summing to 95 s.", "r²SCAN single point, 6 runs (spin-polarised, light settings): from 11 s (14 atoms, 196 k-points) to 67 s (14 atoms, 200 k-points) on 16 vCPUs (Intel Xeon), summing to 3.1 min.", "r²SCAN relaxation, 4 runs (spin-polarised): from 22 s (7 atoms, 243 k-points, 6 steps) to 1.7 min (28 atoms, 144 k-points, 5 steps) on 16 vCPUs (Intel Xeon), summing to 4.3 min.", "r²SCAN single point with band energies (7 atoms, 576 k-points, bands at 157 k-points, spin-polarised): 19 s on 16 vCPUs (Intel Xeon).", "r²SCAN single point with density of states (7 atoms, 147 k-points, 1,176-point k-mesh for the density of states, spin-polarised): 15 s on 16 vCPUs (Intel Xeon).", "r²SCAN+SOC single point with density of states (7 atoms, 147 k-points, 1,176-point k-mesh for the density of states): 18 s on 16 vCPUs (Intel Xeon).", "Together these used 2.3 vCPU-hours."]}}